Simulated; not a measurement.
{"formula": "CsPb2Br5", "space_group": "I4/mcm", "property": "the elastic constants, and the bulk, shear and Young's moduli", "method": {"name": "small strains, starting from the crystal as relaxed in r²SCAN+D4", "program": "our DFT code", "run_in": "r²SCAN+D4", "as_run": ["Our DFT code strained the relaxed crystal, in r²SCAN+D4."], "by_quantity": ["bulk modulus: r²SCAN+D4, Hill's mean"], "in_general": "The cell is strained slightly along each independent direction, its atoms are relaxed, and the elastic constants are read from the stresses, in the ground state's own method and magnetic order. The moduli are Hill's means for a dense polycrystal at 0 K. They say how a perfect crystal gives at first, and nothing of when it yields or breaks. Our DFT code, VASP or ABINIT gives the forces and stresses, and our own scripts fit the constants to them. Outside our DFT code they also relax the atoms, and they correct VASP's stress for its cutoff."}, "notes": ["Our DFT code strained the relaxed crystal, in r²SCAN+D4."], "values": {"bulk_modulus_in_GPa": 16, "shear_modulus_in_GPa": 10, "Young's_modulus_in_GPa": 25}, "structure": {"cell": {"a": 8.491, "c": 15.263}, "sites": [["Cs", "4a", 0, 0, 0.25], ["Pb", "8h", 0.1669, 0.6669, 0], ["Br", "4c", 0, 0, 0], ["Br", "16l", 0.1534, 0.6534, 0.3711]], "relaxed_in": "r²SCAN+D4", "starting_structure": "a calculated one from the Materials Project"}, "notes_on_the_results": {"notes": ["Elastic constants in GPa (atoms relaxed under strains of about 1%, x along a and y in the plane of a and b): C₁₁ = 34.9, C₁₂ = 20.8, C₁₃ = 8.7, C₃₃ = 17.4, C₄₄ = 10.0, C₆₆ = 16.8.", "A polycrystal, by Hill's mean: bulk modulus 16.4 GPa, shear modulus 10.0 GPa, Young's modulus 24.9 GPa, Poisson's ratio 0.25.", "A scan of these strained cells with the program dftd4 found no sharp step in D4."]}, "run_times": {"this_calculation": ["Our DFT code, r²SCAN+D4 relaxation in a fixed cell for the elastic constants, 5 runs (16 atoms, 32 k-points): from 6 s (1 step) to 23 s (4 steps) on 16 vCPUs, summing to 66 s.", "dftd4, D4 dispersion coefficients under strain (16 atoms): 1 s on 4 vCPUs (AMD EPYC).", "Together these used 18 vCPU-minutes."]}}